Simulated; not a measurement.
{"material": "amorphous Al₆₀Si₄₀ oxynitride with 50% N", "nominal_atomic_percent": {"Al": 25.42, "N": 28.81, "O": 28.81, "Si": 16.95}, "how_its_cells_were_made": "The learned potential PET-MAD-S 1.6 cooled 6 melts of about 98 atoms (starting temperature 3700 to 4200 K) at 81 to 92 K/ps, with its pressure corrected to DFT's, to 45% of their starting temperature, and then to 300 K in a few ps. VASP, in r²SCAN+rVV10 without spin, then relaxed each glass's atoms and volume at 0 K. Springs kept the hot anions from pairing. So fast a quench leaves more disorder than a real glass has, and the composition may really crystallise or unmix.", "cell": "Number 2 of 6. One cell's values scatter about the glass's.", "atoms_in_the_cell": {"Al": 26, "N": 28, "O": 29, "Si": 16}, "structure": {"method": "A learned potential's quench, last relaxed in r²SCAN+rVV10 by our DFT code.", "cubic_cell_side_angstrom": 10.244, "positions_angstrom": {"Al": [[9.92, 1.39, 7.57], [9.43, 9.33, 5.23], [4.24, 1.28, 5.78], [7.11, 0.87, 1.01], [8.31, 3.76, 1.78], [0.19, 3.19, 4.75], [9.53, 4.87, 8.59], [4.78, 7.94, 7.59], [8.41, 9.81, 8.81], [0.69, 5.52, 1.13], [4.24, 7.96, 4.89], [3.14, 2.91, 4.11], [3.69, 7.44, 2.08], [8.58, 1.42, 3.25], [1.88, 9.9, 3.52], [3.76, 0.48, 8.74], [3.33, 5.19, 9.15], [4.1, 10.09, 2.39], [10.0, 7.68, 9.56], [9.89, 6.15, 5.48], [1.74, 0.95, 6.12], [5.24, 5.37, 3.75], [6.54, 10.15, 4.25], [1.19, 0.04, 0.39], [3.38, 4.38, 1.65], [6.48, 7.95, 2.52]], "N": [[5.75, 2.1, 1.17], [8.62, 8.05, 8.53], [6.4, 7.43, 7.0], [7.34, 3.04, 3.4], [0.11, 1.88, 3.46], [4.72, 4.57, 0.1], [10.01, 0.53, 9.23], [7.84, 5.3, 8.14], [4.33, 3.06, 5.56], [8.52, 2.02, 1.08], [10.11, 4.08, 1.78], [0.74, 2.51, 6.54], [8.76, 7.61, 5.4], [2.7, 1.03, 4.58], [5.35, 6.43, 2.17], [6.27, 7.11, 9.81], [6.11, 8.31, 4.35], [7.08, 9.94, 9.95], [9.27, 4.55, 4.79], [4.59, 3.79, 3.02], [5.18, 8.96, 1.43], [7.33, 3.12, 6.27], [1.83, 4.16, 4.9], [3.33, 8.65, 3.46], [6.76, 5.59, 4.75], [3.95, 5.93, 5.09], [2.87, 4.5, 7.52], [8.19, 0.56, 4.95]], "O": [[8.21, 7.93, 2.26], [0.3, 10.19, 6.36], [6.47, 2.98, 8.86], [2.67, 7.56, 0.69], [0.04, 8.88, 0.83], [2.51, 9.73, 9.53], [0.9, 1.85, 0.71], [8.17, 0.9, 7.54], [5.4, 4.84, 7.36], [0.29, 5.17, 7.12], [3.16, 0.88, 7.18], [10.0, 5.95, 9.91], [2.75, 5.81, 2.75], [0.36, 6.8, 2.26], [2.35, 3.06, 2.4], [4.08, 2.01, 9.43], [1.23, 6.73, 4.95], [7.4, 0.2, 2.63], [7.29, 4.91, 1.0], [3.64, 6.98, 8.67], [0.13, 9.19, 3.53], [2.36, 0.14, 1.85], [1.21, 7.79, 8.67], [3.85, 8.67, 6.37], [5.9, 0.65, 5.98], [9.69, 3.12, 8.94], [2.21, 4.92, 0.31], [5.17, 1.02, 3.47], [4.85, 9.27, 8.85]], "Si": [[5.72, 2.57, 2.79], [4.16, 4.51, 6.35], [6.8, 4.05, 7.65], [9.79, 8.15, 2.29], [9.68, 1.98, 10.12], [2.34, 5.74, 4.38], [5.96, 5.76, 0.67], [5.89, 8.81, 10.13], [7.37, 1.41, 6.21], [0.76, 2.73, 2.14], [2.57, 8.03, 9.42], [5.29, 2.92, 10.01], [7.67, 4.15, 4.81], [1.49, 4.08, 6.69], [7.09, 7.21, 5.42], [7.35, 6.95, 8.35]]}}, "density": {"method": "The volume that VASP's r²SCAN+rVV10 gave after the learned potential's quench.", "known_error": "It was 4% from the measured density (root mean square) in 45 oxide glasses and dense films.", "g_per_cm3": 3.1}, "thermal_conductivity": {"method": "Calculated by the harmonic theory of Allen and Feldman, in r²SCAN+rVV10 without spin, by our plane-wave PAW DFT code. That relaxed the cell's atoms again at its volume, to 0.003 eV/Å, and found its force constants by perturbation theory, at 500 eV and Γ. They were interpolated to 4×4×4 wavevectors, with the long-ranged forces of the Born charges. A mode's diffusivity sums its couplings to the others by the heat flux, and we gave that sum's delta function a Gaussian's standard deviation of 1.7 meV, which is four spacings of the lower half of the modes. The modes have Bose–Einstein statistics, and the structure is frozen at every temperature. Anharmonicity, the long free paths of sound waves, any electrons' heat and a film's interfaces are left out.", "known_error": "It usually reads low, and it failed its check on films. For about 55 bulk oxide glasses at room temperature, it gave a median 0.8 of the measured value, and 0.65 to 1.1 for eight in ten. About a quarter of those were measured as diffusivities, which we multiplied by our own heat capacities. For 19 oxide and nitride films the median was 0.8 too, but that range was 0.5 to 1.6, and it predicted the changes between one laboratory's films no better than assuming none. In–Zn and In–Ga–Zn oxides read 0.45 to 0.75, and no oxide of Hf or Zr could be checked. Other temperatures are nearly unchecked, and the cold values can be much lower still, as Si₃N₄'s was at 100 K.", "cautions": ["Some of these results are doubtful; see the notes after them."], "at_300_k_w_per_m_k": 1.44, "along_x_y_and_z_at_300_k_w_per_m_k": [1.52, 1.37, 1.44], "by_temperature_w_per_m_k": {"100 K": 0.546, "150 K": 0.872, "200 K": 1.12, "250 K": 1.31, "300 K": 1.44, "400 K": 1.62, "500 K": 1.73, "600 K": 1.79}, "notes_on_the_results": {"cautions": ["In this cell, halving or doubling the Gaussian changes the value at 100 K by 17%."]}}, "dielectric_response": {"method": "Perturbation theory in r²SCAN+rVV10 by our DFT code, on a shifted 2×2×2 mesh, with the ions' part from the harmonic modes at Γ. One soft mode can dominate that part in a cell.", "known_error": "These weren't themselves checked against measurements. In 356 oxide cells both constants were a median 2% above those of a method in VASP, whose static constant erred by about 25% against measured oxides. That one was 1.6 to 1.8 times too high for five of nine films with much La or Zr, and only 0.4 to 0.6 of the four highest measured constants, those of Nb₂O₅, SrTa₂O₆, LaLuO₃ and a bismuth borate.", "electronic_dielectric_constant": 3.46, "static_dielectric_constant": 8.63, "mean_born_charges_e": {"Al": 2.77, "N": -2.34, "O": -1.97, "Si": 3.16}}, "run_times": ["r²SCAN+rVV10 relaxation, perturbation theory with a field and Allen–Feldman sums in our DFT code (99 atoms): 306 s on 16 vCPUs (AMD EPYC)."]}